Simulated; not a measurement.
{"formula": "BaLaTi2O6", "space_group": "P4/mmm", "property": "magnetic moments under pressure", "method": {"name": "r²SCAN+U (U = 1.4 eV on Ti), from cells of slightly less and more volume with the shape and atoms relaxed, at 0 K", "program": "dft", "known_error": "In our tests of r²SCAN on three strongly magnetic metals, the net moment's fall with pressure was within 12% of the measured one in two of them, but three times too small in YFe₂, and in 29 crystals whose d ln m/d ln V was 1 or more, another meta-GGA found no magnetic order in half, and typically differed by a factor of two in the rest."}, "notes": ["The remaining notes are on the crystal's structure and ground state.", "r²SCAN+U can choose the wrong magnetic order, or give one to a crystal that really has none.", "A U can give moments to a compound with one d electron that really has none, as it does the metal SrVO₃, and VO₂, whose ions really pair."], "caution": "The crystal's structure or ground state is in some doubt; see the notes after the results.", "values": {"log_moment_slope_with_log_volume": 0.47, "hydrostatic_bulk_modulus_GPa": 185}, "structure": {"cell": {"a": 3.979, "c": 7.919}, "sites": [["Ba", "1a", 0, 0, 0], ["La", "1b", 0, 0, 0.5], ["Ti", "2h", 0.5, 0.5, 0.2529], ["O", "1c", 0.5, 0.5, 0], ["O", "1d", 0.5, 0.5, 0.5], ["O", "4i", 0, 0.5, 0.2676]], "relaxed_in": "r²SCAN+U (U = 1.4 eV on Ti)", "starting_structure": "a calculated one, made by putting other elements into a structure from the Materials Project or the Crystallography Open Database and relaxing it with the learned potential PET-OMat"}, "ground_state": {"method": "r²SCAN+U", "program": "dft", "energy_above_hull_meV_per_atom": 3, "magnetic_order": "ferromagnetic"}, "notes_on_the_results": {"notes": ["With 2% less and more volume (steps of 0.02 in ln V), and the shape and atoms relaxed, in the same magnetic order, the pressure changes by +3.87 and −3.54 GPa, which is a bulk modulus of 185 GPa. Each 1% of volume changes a by 0.34% and c by 0.32%.", "The integral of the spin density's size, which is 0.13 μB per atom, changes by −0.96% when squeezed and by +0.93% when stretched, so d ln m/d ln V is 0.47. The net moment changes by −0.001 and 0.000 μB per formula unit.", "The remaining notes are on the crystal's structure and ground state.", "The Ti ions lie on a symmetry axis and, by a rough count from the net moment, may have their d level partly filled, and no run started from a Jahn–Teller distortion that alternates from ion to ion. So r²SCAN+U could have missed a gap that needs such a distortion, or an order of the orbitals or charges.", "The crystal comes out as a metal with its U, which suits insulators: a U favours moments, and an order of charges or orbitals that would open a gap can be missed."]}, "run_times": {"this_property": ["r²SCAN+U relaxation in a fixed cell, 5 runs (10 atoms, 810 k-points, spin-polarised): from 15 s (2 steps) to 25 s (4 steps) on 16 vCPUs (AMD EPYC), summing to 1.7 min."]}}